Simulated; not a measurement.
{"formula": "Cu2InAlSe2S2", "space_group": "P1", "property": "electronic permittivity and Born charges", "method": {"name": "HSE06 perturbation theory, with the ions held, on the structure from r²SCAN", "program": "dft", "known_error": "In our tests of HSE06 on 19 crystals without moments, the electronic permittivity was typically 2% from the measured one, and at worst 35% too low."}, "notes": ["Those differ slightly, which adds to the error of any difference between the runs, and can by itself fail a check.", "The indices and the reflectance, at normal incidence, hold well below the gap and above the vibrations, and the polarisability is by Clausius and Mossotti's relation. A single permittivity is a mean over directions, and the single index and the reflectance follow from the mean electronic permittivity. The principal indices are listed lowest first, and the birefringence is their spread.", "Tensors have x along a and y in the plane of a and b, and a Born tensor is that of the atom at its site's listed position, with a row for each direction of the field. An element's sites are numbered in the structure's order.", "The structure's stability wasn't tested in HSE06.", "The remaining notes are on the crystal's structure and ground state.", "r²SCAN puts Cu's and Ag's filled d levels too high, so such a compound's gap is typically 0.6 to 1.1 eV too narrow, and can close."], "caution": "Some of these results are doubtful; see the notes after them.", "values": {"electronic_permittivity": 6.67, "refractive_index": 2.58, "principal_refractive_indices": [2.562, 2.581, 2.601], "birefringence": 0.039, "reflectance_below_the_gap": 0.195, "electronic_polarisability_Å3_per_formula_unit": 26.6, "electronic_permittivity_tensor": [[6.68, 0, 0.1], [0, 6.66, -0.03], [0.1, -0.03, 6.65]], "born_charges_e": [{"site": "Cu1", "mean": 0.86, "tensor": [[0.9, 0.03, -0.09], [-0.03, 0.94, -0.04], [-0.11, 0, 0.75]]}, {"site": "Cu2", "mean": 0.85, "tensor": [[0.84, -0.05, 0.04], [0.06, 0.8, 0.08], [0.03, 0.14, 0.9]]}, {"site": "In", "mean": 2.9, "tensor": [[2.84, -0.04, 0.01], [0.04, 2.83, 0.01], [-0.01, -0.05, 3.04]]}, {"site": "Al", "mean": 2.56, "tensor": [[2.51, 0.38, 0.02], [-0.38, 2.51, -0.02], [0.02, -0.01, 2.65]]}, {"site": "Se1", "mean": -1.67, "tensor": [[-1.77, -0.18, -0.52], [0.03, -1.54, -0.01], [-0.45, -0.1, -1.7]]}, {"site": "Se2", "mean": -1.68, "tensor": [[-1.54, 0.04, -0.13], [0.13, -1.79, 0.56], [-0.21, 0.48, -1.71]]}, {"site": "S1", "mean": -1.9, "tensor": [[-1.75, -0.12, -0.02], [0.13, -2.0, -0.66], [0.09, -0.63, -1.96]]}, {"site": "S2", "mean": -1.91, "tensor": [[-2.02, -0.05, 0.7], [0.02, -1.76, 0.07], [0.64, 0.17, -1.97]]}]}, "structure": {"cell": {"a": 5.549, "b": 5.551, "c": 6.771, "alpha": 114.16, "beta": 113.85, "gamma": 89.99}, "sites": [["Cu", "1a", 0, 0, 0], ["Cu", "1a", 0.2832, 0.7797, 0.4997], ["In", "1a", 0.7431, 0.2795, 0.4994], ["Al", "1a", 0.5016, 0.5426, 0.9993], ["Se", "1a", 0.1521, 0.1461, 0.7635], ["Se", "1a", 0.8877, 0.4157, 0.2354], ["S", "1a", 0.3633, 0.8808, 0.2343], ["S", "1a", 0.6178, 0.6704, 0.7644]], "relaxed_in": "r²SCAN", "starting_structure": "a calculated one from the Open Quantum Materials Database"}, "ground_state": {"method": "r²SCAN", "program": "dft", "energy_above_hull_meV_per_atom": 42, "magnetic_order": "none"}, "notes_on_the_results": {"notes": ["The field's k-mesh was a little too coarse. So HSE06's response is corrected by two thirds of the change that r²SCAN shows from that mesh to a converged one, since HSE06's electronic permittivity changed by about that share in our tests. Uncorrected, the mean electronic permittivity is 6.44.", "Where the gap without exact exchange is narrow or closed, as it is here, HSE06's electronic permittivity can be far off."]}, "run_times": {"this_property": ["HSE06 single point (8 atoms, 4×4×4 k-mesh): 40 s on 16 vCPUs (AMD EPYC).", "HSE06 DFPT permittivity and Born charges with their ground state (8 atoms, 4×4×4 k-mesh): 15 min on 16 vCPUs (AMD EPYC).", "r²SCAN DFPT permittivity and Born charges with their ground state (8 atoms, 4×4×4 k-mesh): 2.3 min on 16 vCPUs (AMD EPYC).", "r²SCAN DFPT permittivity and Born charges with their ground state (8 atoms, 150 k-points, 800-point k-mesh for the density and further k-points of its own for the field's response): 3.6 min on 16 vCPUs (AMD EPYC).", "Together these used 5.7 vCPU-hours."]}}